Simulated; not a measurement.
{"formula": "Y2MgNi2", "space_group": "Cmmm", "property": "orbital make-up of the electronic states", "method": {"name": "r²SCAN, with Löwdin's projections of the states", "program": "our DFT code", "known_error": "In our tests on 61 crystals, our DFT code and VASP agreed within 0.05 eV on a centre and 1 point on a share nine times in ten, but another choice of orbitals often changes a share by 10 to 60% of itself, and typically moves a centre by 0.1 eV, or by 0.3 for an early metal's d and 0.7 for a metal's p."}, "notes": ["Our DFT code projects the states on free atoms' orbitals, made orthogonal by Löwdin's method, and our own script averages over energy, so counts and shares are approximate.", "A shell's centre is the mean energy of the middle 80% of its filled states, over all its element's atoms, and its marks are the means around their 10% and 90% points. Its count includes its share of the bonds, so a formally empty shell has one too.", "Energies are from the Fermi level, and states are counted down to −12 eV, or −17 for Y 4d. A shell may have gaps between its marks, so its centre is a mean and needn't be a level. Weight in a distant band can pull a mark far out, and the centre too.", "Densities of states are of both spins, and are converged to about 5%, except beside narrow peaks and in dips. Those at the Fermi level are averaged over about 0.1 eV, so beside a steep edge they take in its tail.", "The rest of the states lies in shells that aren't named, such as most elements' outer s, or in no orbital, as between the atoms. Most metals' empty p shells aren't projected on, so their neighbours' counts and shares take in part of that weight.", "The d shell of Y is wide enough to take in part of the neighbours' states, so its weight in the filled states and at the Fermi level can be too high."], "values": {"filled_shells": {"Y 4d": {"electrons_per_atom": 2.3, "centre_eV": -1.92, "lower_mark_eV": -3.6, "upper_mark_eV": -0.3}, "Ni 3d": {"electrons_per_atom": 8.9, "centre_eV": -1.86, "lower_mark_eV": -2.8, "upper_mark_eV": -0.9}}, "states_at_the_fermi_level_per_eV_per_atom": 0.69, "mean_states_per_eV_per_atom_in_ranges_from_the_fermi_level": {"−1.5 to 0 eV": 1.32, "−0.3 to 0 eV": 0.7, "0 to 0.3 eV": 0.61, "0 to 1.5 eV": 0.74}, "shares_at_the_fermi_level_percent": {"Y 4d": 51, "Ni 3d": 23, "the rest": 26}, "states_at_the_fermi_level_per_eV_per_atom_of_its_element": {"Y 4d": 0.89, "Ni 3d": 0.39}}, "structure": {"cell": {"a": 3.906, "b": 14.468, "c": 3.692}, "sites": [["Y", "4i", 0, 0.1416, 0], ["Mg", "2c", 0.5, 0, 0.5], ["Ni", "4j", 0, 0.2989, 0.5]], "relaxed_in": "r²SCAN", "starting_structure": "a calculated one from the Alexandria database"}, "ground_state": {"method": "r²SCAN", "program": "our DFT code", "energy_above_hull_meV_per_atom": 0, "magnetic_order": "none"}, "notes_on_the_results": {"notes": ["Within 1.5 eV of the Fermi level the density of states, per eV and atom and averaged over about 0.1 eV, is highest (2.93) at −1.45 eV. It stays above half of that from −1.63 to −1.02 eV, which reaches beyond those 1.5 eV. Within 1.5 eV of the Fermi level it is lowest (0.59) at +0.20 eV."]}, "run_times": {"this_property": ["Our DFT code, r²SCAN single point with density of states (5 atoms, 10×10×10 k-mesh, 5,202-point k-mesh for the density of states): 23 s on 16 vCPUs (AMD EPYC)."]}}